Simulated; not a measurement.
{"subject": "Diffusion of one Mn adatom on monolayer MoS₂ under 3% of biaxial tension", "series": ["Adatoms on monolayer MoS₂ under 3% of biaxial tension, in which the adatom changes", "Mn adatoms on monolayer MoS₂, under strain, in which the biaxial strain changes"], "substrate": "The cell has Mo₁₆S₃₂ and one adatom, in 13.07 × 13.07 Å at 60°, and is 18.6 Å high. The sheet is free-standing, with no atom held, and its unstrained r²SCAN+rVV10 lattice constant is 3.172 Å. The clean slab was relaxed in each semilocal method, also from one random shake, which found nothing lower by over 0.02 eV.", "method": {"r²SCAN+rVV10": "Plane-wave PAW in the DFT code, with a cutoff of 510 eV (the middle of a smooth one), 2 × 2 k-points centred on Γ, Gaussian smearing of 0.01 eV extrapolated to zero, and a dipole correction. Spin is collinear, with a free moment. Each site and saddle is converged to 0.03 eV/Å on DFT's own forces, and each saddle's DFT curvature along its path is negative or nearly zero, unless a doubt says otherwise. Forces had an SCF tolerance of 1e-6 eV an atom, which is looser than the default. Each energy had the default, and the program's search for lower electronic states.", "rev-vdW-DF2": "Converged in the same way at its own lattice constant (-0.1%), with a cutoff of 420 eV. r²SCAN+rVV10's points didn't give its barriers, so it had a search of its own, from those paths.", "PBEsol": "Converged in the same way at its own lattice constant (-1.0%), with a cutoff of 420 eV. r²SCAN+rVV10's points didn't give its barriers, so it had a search of its own, from those paths.", "HSE06+D3(BJ)": "Single points on r²SCAN+rVV10's structures, at 420 eV, with the search for lower electronic states. D3 has its published weights, under which its coefficients can jump along a path, so the barriers are HSE06's without it. Only each route's highest saddle was repeated.", "search": "The learned potential PET-OMat-S v1.0.0, corrected to this case's 29 r²SCAN+rVV10 points, proposed the structures. From 6 unlike places it found 3 sites and traced 2 paths between sites. Exchange with the surface's atoms isn't covered. Every energy here is DFT's, but which sites a saddle joins, and the stability of each point in other directions, rest on that corrected potential.", "left_out": "The energies have no zero-point or thermal part, and no spin–orbit coupling. The cell is neutral, and the surface has no defects but those named."}, "known_errors": ["Against 87 measured barriers on flat faces, mostly of metals, r²SCAN+rVV10's median error is 26% (0.08 eV), more often too high than too low, which misses our mark of 20%. Between cases that share an adatom or a substrate and differ by over 0.1 eV, it has the right order in 169 of 186 pairs, with a mean error of 47% of the mean difference. The measurements have errors too, and those of different laboratories sometimes differ severalfold. Only 9 of them aren't on metals (Ge(001), Si(001), TiO2(110), graphene), and there the median error is 31% (0.09 eV), or 26% in PBEsol.", "Against 26 measured adsorption energies of metal atoms, nearly all on metals, r²SCAN+rVV10's median error is 26% (0.53 eV; always guessing the measured median gives 15%), and it binds too strongly in 21. That misses our mark of 10%.", "A harder search from other starts, begun on another potential, was made for 10 random cases of this sort. It changed 1 of 8 barriers by over 0.03 eV (+0.03 eV), and 1 more had a value in only one of the searches. Rearranged structures are only met by chance, and it met one over 0.1 eV below the usual search's lowest in none of those cases. In one its lowest site was 0.4 eV (15%) higher.", "In 5 random cases on sheets, a wider cell changed barriers by a mean of 0.01 eV (2% of their mean size) and at most 0.02 eV, and adsorption energies by a mean of 0.03 eV (1% of their mean size) and at most 0.08 eV. In 1 case the larger cell gave no barrier."], "meanings": "An adsorption energy is from the clean slab and the free atom, and is negative where the atom binds. A barrier for hopping is the highest saddle on the lowest route that was found from the adatom's lowest site to a copy of it, less that site's energy. A structure counts as rearranged, and not as a site, if an atom of the slab has left its place, or if the adatom lies over 2 Å below where it would touch the slab from above (by covalent radii).", "doubts": ["Some of these results are doubtful; see the notes after them."], "energies_eV": {"barrier for hopping, in the easiest direction": {"r²SCAN+rVV10": 0.267, "rev-vdW-DF2": 0.599, "PBEsol": 0.735, "HSE06": 0.21}, "adsorption energy": {"r²SCAN+rVV10": -1.465, "rev-vdW-DF2": -1.449, "PBEsol": -1.962, "HSE06+D3(BJ)": -1.372}}, "agreement_between_methods": ["The barrier for hopping spans 0.525 eV among these 4 methods, or 116% of their mean size.", "The adsorption energy spans 0.590 eV among these 4 methods, or 38% of their mean size.", "They agree on the sign of each energy that more than one of them gives."], "rates_per_second": {"about": "At 25, 100, 250 and 400 °C, for crossing one copy of that saddle from the site that its barrier counts from, by transition-state theory with no tunnelling or recrossing. Every method takes r²SCAN+rVV10's prefactors, which treat the adatom alone, on a held slab, as a quantum harmonic oscillator. The prefactors haven't been checked against measurements, and an error of 0.1 eV in a barrier changes a rate 49-fold at 25 °C and 5.6-fold at 400 °C.", "hopping, in the easiest direction": {"prefactor": "2.9e12, 2.9e12, 2.9e12, 2.9e12 (from vibrations of 3.4, 3.4 and 4.0 THz at the site, and 3.8 and 4.2 THz across the saddle)", "r²SCAN+rVV10": "8.9e7, 7.2e8, 7.8e9, 2.9e10", "rev-vdW-DF2": "2.2e2, 2.4e4, 4.9e6, 9.5e7", "PBEsol": "1.1e0, 3.4e2, 2.4e5, 9.1e6", "HSE06": "8.2e8, 4.2e9, 2.7e10, 7.8e10", "fastest_over_slowest": "7.5e8, 1.2e7, 1.1e5, 8.5e3"}}, "routes_in_r²SCAN+rVV10": {"barrier for hopping, in the easiest direction": "Routes of this height span the whole plane. On the corrected potential one of them has 2 moves, of 1.9 and 1.9 Å, and advances by (-1.6, -2.8) Å."}, "sites_and_saddles_in_r²SCAN+rVV10": {"lowest site": {"place": "the site above Mo", "nearest_neighbours_A": "3 S at 2.52, 1 Mo at 3.14", "height_over_the_clean_slab's_outermost_atom_A": 1.63, "most_displaced_atom_of_the_slab": "S, by 0.04 Å", "adatom's_Bader_charge_e": 0.81, "adatom's_Hirshfeld_moment_muB": 5.34, "cell's_moment_muB": 5.0, "atoms_around_the_adatom_A": "Mn 0.00 0.00 0.00; S -1.67 0.96 -1.62; S 0.00 -1.93 -1.62; S 1.67 0.96 -1.62; Mo 0.00 0.00 -3.14; S 0.00 3.80 -1.63; S 3.29 -1.90 -1.63; S -3.29 -1.90 -1.62"}, "saddle of the hop": {"energy_over_the_lowest_site_eV": 0.267, "place": "0.8 Å from a hexagon's centre", "nearest_neighbours_A": "2 S at 2.48, 1 S at 3.21, 1 S at 3.48, 1 Mo at 3.50", "height_over_the_clean_slab's_outermost_atom_A": 1.8, "most_displaced_atom_of_the_slab": "S, by 0.05 Å", "adatom's_Bader_charge_e": 0.81, "adatom's_Hirshfeld_moment_muB": 5.48, "cell's_moment_muB": 7.0, "adatom's_rough_share_of_the_motion_along_the_path": 0.96, "atoms_around_the_adatom_A": "Mn 0.00 0.00 0.00; S 1.68 -0.14 -1.82; S -1.68 -0.14 -1.82; S 0.00 2.67 -1.78; S 0.00 -2.99 -1.79; Mo 0.00 -1.11 -3.32; Mo 1.64 1.76 -3.33; Mo -1.64 1.76 -3.33"}, "other site 1": {"energy_over_the_lowest_site_eV": 0.139, "place": "a hexagon's centre", "nearest_neighbours_A": "3 S at 2.52", "height_over_the_clean_slab's_outermost_atom_A": 1.65, "most_displaced_atom_of_the_slab": "Mo, by 0.03 Å", "adatom's_Bader_charge_e": 0.85, "adatom's_Hirshfeld_moment_muB": 5.33, "cell's_moment_muB": 7.0, "atoms_around_the_adatom_A": "Mn 0.00 0.00 0.00; S 1.65 -0.95 -1.64; S -1.66 -0.95 -1.64; S -0.01 1.92 -1.64; Mo -0.01 -1.90 -3.16; Mo 1.64 0.96 -3.16; Mo -1.65 0.95 -3.16; S 0.00 -3.79 -1.65; S 3.28 1.90 -1.65; S -3.29 1.90 -1.64"}, "other site 2": {"energy_over_the_lowest_site_eV": 0.205, "place": "a hexagon's centre", "nearest_neighbours_A": "3 S at 2.19, 3 Mo at 3.12", "height_over_the_clean_slab's_outermost_atom_A": 0.98, "most_displaced_atom_of_the_slab": "S, by 0.16 Å", "adatom's_Bader_charge_e": 0.98, "adatom's_Hirshfeld_moment_muB": 3.61, "cell's_moment_muB": 3.0, "highest_filled_and_lowest_empty_level_at_the_sampled_k_points_from_the_vacuum_eV": {"r²SCAN+rVV10": [-4.58, -4.25]}, "atoms_around_the_adatom_A": "Mn 0.00 0.00 0.00; S -1.73 -1.00 -0.88; S 0.00 2.00 -0.88; S 1.73 -1.00 -0.88; Mo 1.65 0.95 -2.47; Mo 0.00 -1.91 -2.47; Mo -1.65 0.95 -2.47; S 3.30 1.90 -0.98; S 0.00 -3.81 -0.98; S -3.30 1.90 -0.98"}}, "in_the_other_searches": {"rev-vdW-DF2": {"lowest site": {"place": "a hexagon's centre", "nearest_neighbours_A": "2 S at 2.15, 1 S at 2.16, 3 Mo at 3.05", "size_of_the_adatom's_moment_muB": 3.06}, "saddle of the easiest hop": {"place": "0.9 Å from a hexagon's centre", "nearest_neighbours_A": "2 S at 2.29, 1 S at 3.15, 1 Mo at 3.18", "size_of_the_adatom's_moment_muB": 4.57}}, "PBEsol": {"lowest site": {"place": "a hexagon's centre", "nearest_neighbours_A": "3 S at 2.13, 3 Mo at 2.99", "size_of_the_adatom's_moment_muB": 2.93}, "saddle of the easiest hop": {"place": "0.8 Å from a hexagon's centre", "nearest_neighbours_A": "2 S at 2.11, 1 S at 2.81, 1 Mo at 2.91", "size_of_the_adatom's_moment_muB": 3.4}}}, "clean_surface": {"band_edges_on_a_Γ_centred_3x3_mesh_from_the_vacuum_eV": {"r²SCAN+rVV10": [-5.96, -4.88], "HSE06+D3(BJ)": [-6.21, -4.76]}, "the_same_at_the_k_points_of_the_adatom's_runs,_which_can_miss_the_edges": {"r²SCAN+rVV10": [-5.96, -4.68], "HSE06+D3(BJ)": [-6.21, -4.53]}}, "free_atom": {"moment_muB": {"r²SCAN+rVV10": 5.0, "rev-vdW-DF2": 5.0, "PBEsol": 5.0, "HSE06+D3(BJ)": 5.0}}, "notes_on_the_results": {"doubts": ["In r²SCAN+rVV10 the lowest site, saddle of the hop and other site 1 have partly filled or nearly touching levels, so the energy and moment there may depend on the cell and the k-mesh, and no polaron was sought.", "For the lowest site and saddle of the hop, the program warned in HSE06+D3(BJ) of excitonic instability.", "In HSE06+D3(BJ) the lowest site and saddle of the hop have partly filled or nearly touching levels, so the energy and moment there may depend on the cell and the k-mesh, and no polaron was sought.", "In r²SCAN+rVV10, rev-vdW-DF2 and HSE06+D3(BJ) the spin differs between a site and its saddle. The barrier assumes that it changes freely, and a crossing of the two states elsewhere on the path could lie higher.", "The methods give the adatom unlike spins at its lowest site, with 5.3 μB in r²SCAN+rVV10, 3.1 μB in rev-vdW-DF2, 2.9 μB in PBEsol and 5.4 μB in HSE06+D3(BJ)."]}, "run_times": ["r²SCAN+rVV10 scan of a sheet's lattice constant in the DFT code (3 atoms): 13 s on 8 vCPUs (AMD EPYC).", "r²SCAN+rVV10 relaxation of a clean slab (48 atoms): 144 s on 16 vCPUs (AMD EPYC).", "search for sites and paths on the learned potential PET-OMat-S v1.0.0 (49 atoms): 44 s on 8 vCPUs (AMD EPYC).", "r²SCAN+rVV10 single points that steer the search in the DFT code, 4 runs (49 atoms): 186 to 395 s each on 16 vCPUs (AMD EPYC, Intel Xeon).", "search for sites and paths on the learned potential PET-OMat-S v1.0.0, corrected to the DFT points so far, 12 runs (49 atoms): 52 to 410 s each on 8 vCPUs (AMD EPYC, Intel Xeon).", "r²SCAN+rVV10 points that settle a minimum, and its search for lower states, in the DFT code, 3 runs (49 atoms): 320 to 699 s each on 16 vCPUs (AMD EPYC, Intel Xeon).", "r²SCAN+rVV10 points that settle a saddle, and its search for lower states, in the DFT code (49 atoms): 332 s on 16 vCPUs (AMD EPYC).", "r²SCAN+rVV10 single point of a clean slab, with the search for lower states, in the DFT code (48 atoms): 422 s on 16 vCPUs (Intel Xeon).", "r²SCAN+rVV10 states of a free atom in the DFT code (1 atoms): 39 s on 8 vCPUs (AMD EPYC).", "r²SCAN+rVV10 single point of a clean slab, for its band edges, in the DFT code (48 atoms): 10 s on 32 vCPUs (AMD EPYC).", "r²SCAN+rVV10 single points for the adatom's vibrations in the DFT code, 2 runs (49 atoms): 306 to 356 s each on 16 vCPUs (AMD EPYC 9755, Intel Xeon).", "rev-vdW-DF2 scan of a sheet's lattice constant in the DFT code (3 atoms): 16 s on 8 vCPUs (AMD EPYC).", "rev-vdW-DF2 relaxation of a clean slab, 2 runs (48 atoms): 19 to 127 s each on 16 vCPUs (AMD EPYC 9755, Intel Xeon 6975P-C).", "rev-vdW-DF2 single point of a clean slab, with the search for lower states, in the DFT code (48 atoms): 40 s on 16 vCPUs (AMD EPYC).", "rev-vdW-DF2 states of a free atom in the DFT code (1 atoms): 22 s on 8 vCPUs (AMD EPYC).", "rev-vdW-DF2 points that settle a minimum, and its search for lower states, in the DFT code, 3 runs (49 atoms): 139 to 334 s each on 16 vCPUs (AMD EPYC, Intel Xeon).", "rev-vdW-DF2 points that settle a saddle, and its search for lower states, in the DFT code (49 atoms): 259 s on 16 vCPUs (AMD EPYC).", "rev-vdW-DF2 single points that steer the search in the DFT code, 2 runs (49 atoms): 168 to 259 s each on 16 vCPUs (AMD EPYC 9755, Intel Xeon).", "PBEsol scan of a sheet's lattice constant in the DFT code (3 atoms): 12 s on 8 vCPUs (AMD EPYC).", "PBEsol relaxation of a clean slab, 2 runs (48 atoms): 16 to 60 s each on 16 vCPUs (AMD EPYC 9755, Intel Xeon).", "PBEsol single point of a clean slab, with the search for lower states, in the DFT code (48 atoms): 49 s on 16 vCPUs (AMD EPYC 9755).", "PBEsol states of a free atom in the DFT code (1 atoms): 10 s on 8 vCPUs (AMD EPYC).", "PBEsol points that settle a minimum, and its search for lower states, in the DFT code, 3 runs (49 atoms): 74 to 517 s each on 16 vCPUs (AMD EPYC, Intel Xeon).", "PBEsol points that settle a saddle, and its search for lower states, in the DFT code, 5 runs (49 atoms): 113 to 347 s each on 16 vCPUs (AMD EPYC, Intel Xeon).", "PBEsol single points that steer the search in the DFT code, 3 runs (49 atoms): 56 to 157 s each on 16 vCPUs (AMD EPYC, Intel Xeon).", "HSE06+D3(BJ) single point of a clean slab, with the search for lower states, in the DFT code (48 atoms): 27 s on one H100.", "HSE06+D3(BJ) states of a free atom in the DFT code (1 atoms): 39 s on 8 vCPUs (Intel Xeon).", "HSE06+D3(BJ) single point of a clean slab, for its band edges, in the DFT code (48 atoms): 8 s on one H100.", "HSE06+D3(BJ) single points, with the search for lower states, in the DFT code (49 atoms): 61 s on one H100."]}